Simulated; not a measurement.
{"property": "capture of carriers at a defect's level", "host": "α-quartz SiO₂", "formula": "SiO2", "space_group": "P3_221", "defect": "Hg on a site of Si", "symbol": "Hg_Si", "level": "(0/-1)", "method": "Every value is calculated by DFT, and not measured, in our plane-wave PAW DFT code. Each is under its method's name: the screened hybrid HSE06; DD-r²SCAN, which is r²SCAN with a share of 1/ε∞ = 0.417 of unscreened exact exchange; the middle-range hybrid HISS; or plain r²SCAN, whose gap is too narrow. The cell has 144 sites, on r²SCAN's lattice, with one mean-value k-point and smooth cutoffs centred on 510 eV (HSE06 and HISS) and 540 eV (DD-r²SCAN and r²SCAN). Each charge's start came from a search of many sites, shapes and spins in r²SCAN and HSE06. HSE06 relaxed those starts. To find two states that a downhill path joins, one charge's structure is then given the other charge and relaxed. Each method relaxed both states at those spins, and followed each along the line through the minima, with closed shells kept unpolarised. Lower electronic states were searched for at both minima's structures, and not at the other points. The points take a looser SCF tolerance than the default, which moved a test's energy by under 0.2 meV. Where the carrier leaves its orbital on the defect, the difference of the two curves is extended as a straight line. Levels have Kumagai and Oba's correction (Phys. Rev. B 89, 195205), and count from that method's own band edges. The ions beyond the cell are added, as a second vibration that a point charge displaces, to the relaxation energies, Huang–Rhys factors, light, barriers and cross-sections. Cross-sections follow Alkauskas, Yan and Van de Walle (Phys. Rev. B 90, 075202), on each method's anharmonic curves. All take HSE06's electron–phonon coupling with the bands within 26 meV of the edge, uncorrected for the cell's charge, and a point charge's Sommerfeld factor at HSE06's harmonic mean mass. That analysis is by our own code. There is no spin–orbit coupling, dispersion term, vibrational entropy or narrowing of the gap by vibrations.", "lab_check": {"result": "This kind missed most of the marks that were set before it was compared with measurements. Only its levels passed. The figures are HSE06's, mostly for Si, Ge and GaN, and no gate oxide or silicon nitride was checked.", "levels": "Passed in HSE06 and DD-r²SCAN, and missed in the other two. 55 of 57 were found, and missed by 0.13 eV on average (10% of the gap), and by up to 0.67. DD-r²SCAN's missed by 0.13, HISS's by 0.18 and r²SCAN's by 0.28. Differences within a host missed by 0.14 eV, which is 90% of their mean size, though those over 0.2 eV had the right sign in 93% of pairs. The only three in oxides (Ga₂O₃ and ZnO) were all about 0.4 eV too shallow (34 to 71% of their depth). HSE06's gaps of GaN and AlN are 8% too narrow, and the other hybrids' 5 to 16% too wide. Oxides' gaps may be further off.", "relaxation_energies": "Missed. 20 were too large by 0.17 eV on average (53% of the measured mean), as an offset and not a factor, and the other hybrids' were larger still. In GaN about 0.07 eV of that comes from how the measured ones are defined. Changes within a host were good to 28%, and those over 0.1 eV had the right sign in 96% of pairs. Ten phonon energies were 37% too low, largely as they leave out the ions beyond the cell.", "light": "Missed. All 16 energies were too low, by 0.45 eV on average (17%; DD-r²SCAN's missed by 12% and HISS's by 11%) and by up to 1.3 in ZnO, though changes over 0.2 eV within a host all had the right sign. Ten widths in GaN were within 11% on average, but their order was unreliable.", "cross_sections": "Missed badly. 30 of 44 got a value. The 16 that release under three times their relaxation energy were off by a median factor of 10, and by up to 10⁵. The other 14 were off by a median factor of about 6,000, and by up to 10¹⁰ or more, nearly all too low, as were all 7 at attractive centres.", "barriers": "Missed. The cross-sections' own had a value for only 11, which missed by 0.02 eV on average, or as much as their size. Of the 16 classical barriers on the curves, 8 were under 0.1 eV, and the rest were 0.12 to 2.3 eV. So a high barrier or a small cross-section here doesn't show that the real capture is slow."}, "known_error": "A random sample, of 69 levels of 25 defects, was repeated in HSE06 in a cell about twice as large, at one k-point. In gaps over 2 eV the levels moved by 0.3% of the gap on average, the relaxation energies by 1.5% of their mean and the barriers by 5% of theirs. In narrower gaps those were 1.3%, 7% and 27%, the last mostly in a few cases. Cross-sections typically moved under twofold, but at worst by over 10⁵ (in Ge). By the later, fuller set of those repeats, about one in nine distances between the minima, and one in seven Huang–Rhys factors, moved by 10% or more. Searching 26 crossings in all coordinates changed their barriers by about 20% of their mean, and lowered 5 by over 0.1 eV. In a small cell, VASP's HSE06 repeated 172 sums of the two relaxation energies to 0.3% of their mean in the wider gaps, and to 0.5% in the narrower. In one more it ended in another electronic state, and was 55% higher. A barrier that rests on an extended curve is rough. Searching 47 defects again, with three times the random moves, found a state that was over 0.1 eV lower at 5 of their 154 stable charges (3%), all in oxides.", "definitions": "Q is the mass-weighted distance along the straight line from the higher charge's minimum (x = 0) to the lower's (x = 1). A charge's relaxation energy is its energy at the other's structure above its own minimum. Its phonon energy is from the cell's curvature along Q about that minimum, and its Huang–Rhys factor counts the phonons in its relaxation. A barrier on the curves is the least classical energy at which the two states meet, with the carrier at its band's edge. Tunnelling or a crossing off the line can make a real activation energy far lower, and a repulsive centre's field adds to it. Marcus's is (released − λ)²/4λ, for the mean relaxation energy λ, where the two are within twofold. A capture is inverted if it releases more than the final charge's relaxation energy. Light's energies are vertical ones, between the level and that band's edge. They're given where they lie in the gap and both charges keep the carrier on the defect, and don't show that it glows. A width is at half height, for a Gaussian. It takes one vibration along the line for all those in the cell, and so is narrower than they would give wherever soft and stiff ones both take part. A cross-section is for direct capture by many phonons alone, into one final structure, and is the coefficient over √(3kT/m), with the density-of-states mass. It leaves out capture through excited or hydrogen-like states, other vibrations, Auger capture and light, so a real one can be far larger. The carrier is taken to be in its band, though many oxides trap holes by themselves. A host's atom between the sites, with an empty site beside it, has sometimes just swung aside by about 1 Å, with its bonds whole. A small v is a vacancy.", "notes_with_values_in_HSE06_unless_they_name_another_method": ["Some of these results are doubtful; see the notes after them."], "band_gap_eV": {"HSE06": 7.82, "DD-r²SCAN": 10.58, "HISS": 8.97, "r²SCAN": 6.61}, "level_above_valence_band_eV": {"HSE06": 2.33, "DD-r²SCAN": 3.55, "HISS": 2.95, "r²SCAN": 1.59}, "distance_between_the_minima_u½Å": {"HSE06": 10.45, "DD-r²SCAN": 15.77, "HISS": 10.82, "r²SCAN": 10.34}, "longest_move_of_an_atom_Å": {"HSE06": 0.59, "DD-r²SCAN": 0.88, "HISS": 0.61, "r²SCAN": 0.6}, "part_of_each_relaxation_energy_from_ions_beyond_the_cell_eV": 0.33, "states": [{"charge": 0, "net_spin_μB": 0, "structure_in_HSE06": "One Hg lies on a 4-fold site of Si, with 4 O at 1.95 to 1.96 Å.", "relaxation_energy_eV": {"HSE06": 1.05, "DD-r²SCAN": 2.31, "HISS": 1.34, "r²SCAN": 0.76}, "phonon_energy_meV": {"HSE06": 13, "DD-r²SCAN": 16, "HISS": 14, "r²SCAN": 11}, "Huang_Rhys_factor": {"HSE06": 57.0, "DD-r²SCAN": 130.0, "HISS": 73.0, "r²SCAN": 40.0}}, {"charge": -1, "net_spin_μB": 1, "structure_in_HSE06": "One Hg lies 0.57 Å from a 4-fold site of Si, with 4 O at 1.97 to 2.19 Å.", "relaxation_energy_eV": {"HSE06": 1.4, "DD-r²SCAN": 1.91, "HISS": 1.62, "r²SCAN": 1.26}, "phonon_energy_meV": {"HSE06": 13, "DD-r²SCAN": 14, "HISS": 14, "r²SCAN": 12}, "Huang_Rhys_factor": {"HSE06": 88.0, "DD-r²SCAN": 120.0, "HISS": 97.0, "r²SCAN": 80.0}}], "electron_capture": {"reaction": "Hg_Si(0) + e⁻ → Hg_Si(-1)", "centre": "neutral", "energy_released_eV": {"HSE06": 5.49, "DD-r²SCAN": 7.03, "HISS": 6.02, "r²SCAN": 5.02}, "barrier_on_the_curves_eV": {"HSE06": "not found, as the level stops moving", "DD-r²SCAN": "not found, as the level stops moving", "HISS": "not found, as the level stops moving", "r²SCAN": "not found, as the level stops moving"}, "Marcus's_barrier_eV": {"HSE06": "over 2.5", "DD-r²SCAN": "over 2.5", "HISS": "over 2.5", "r²SCAN": "over 2.5"}, "emitted_light_eV": {"HSE06": 4.09, "DD-r²SCAN": 5.12, "HISS": 4.4, "r²SCAN": 3.76}, "its_width_at_0_K_eV": {"HSE06": 0.49, "DD-r²SCAN": 0.49, "HISS": 0.5, "r²SCAN": 0.49}, "absorbed_light_that_frees_the_carrier_eV": {"HSE06": 6.54, "DD-r²SCAN": 9.34, "HISS": 7.36, "r²SCAN": 5.78}, "no_cross_section": "The curves give none."}, "hole_capture": {"reaction": "Hg_Si(-1) + h⁺ → Hg_Si(0)", "centre": "attractive", "energy_released_eV": {"HSE06": 2.33, "DD-r²SCAN": 3.55, "HISS": 2.95, "r²SCAN": 1.59}, "barrier_on_the_curves_eV": {"DD-r²SCAN": "not found, as the level stops moving"}, "Marcus's_barrier_eV": {"HSE06": 0.25, "DD-r²SCAN": 0.25, "HISS": 0.37, "r²SCAN": 0.08}, "emitted_light_eV": {"HSE06": 1.28, "DD-r²SCAN": 1.24, "HISS": 1.62, "r²SCAN": 0.83}, "its_width_at_0_K_eV": {"HSE06": 0.49, "DD-r²SCAN": 0.52, "HISS": 0.5, "r²SCAN": 0.49}, "absorbed_light_that_frees_the_carrier_eV": {"HSE06": 3.73, "DD-r²SCAN": 5.46, "HISS": 4.57, "r²SCAN": 2.84}, "doubts_on_the_cross_section": "With the coupling at Hg_Si(-1) instead, HSE06 gives 1.7e-21 cm². An attractive centre often captures much faster through its hydrogen-like states.", "direct_multiphonon_cross_section_at_300_K_cm²": {"HSE06": 7e-18, "HISS": 1.1e-19, "r²SCAN": 8.1e-16}, "its_range_among_the_hybrids_in_decades": 1.8, "in_HSE06": {"coupling_eV_per_u½Å": 0.0019, "coupling_taken_at": "Hg_Si(0)", "Sommerfeld_factor_at_300_K": 63.0, "coefficient_at_300_K_cm³_per_s": 4e-11, "cross_section_cm²": {"150 K": 8.6e-18, "450 K": 8.6e-18}, "its_activation_energy_near_300_K_eV": 0.0}}, "agreement_between_methods": {"the_level_lies": {"in the gap's lower half": "HSE06, DD-r²SCAN, HISS and r²SCAN"}, "the_electron's_capture_is": {"inverted": "HSE06, DD-r²SCAN, HISS and r²SCAN"}, "the_hole's_capture_is": {"inverted": "HSE06, DD-r²SCAN, HISS and r²SCAN"}, "range_of_λ_among_the_hybrids_as_percent_of_its_mean": 55}, "atoms_in_HSE06": {"orbital_that_takes_the_carrier": "By Löwdin's projections at x = 0.4 and one k-point, which can make like atoms differ, it has 26% on Hg1 (mostly d), 16% on O3 (mostly p), 16% on O4 (mostly p), 15% on O2 (mostly p) and 15% on O1 (mostly p), and 1% on the half of the atoms that is furthest from the defect.", "bonds_and_near_distances_that_change_most_Å_from_0_to_-1": ["O3–O4 3.80 → 3.24", "O4–Hg1 1.956 → 2.191", "O3–Hg1 1.956 → 2.191", "Si1–O4 1.637 → 1.581", "Si2–O3 1.637 → 1.581", "Si3–O2 1.618 → 1.587", "Si4–O1 1.618 → 1.587"], "columns": "atom | place at x = 0, in Å from the defect's middle | move to x = 1, in Å | moments at x = 0 and 1, in μB | Bader charges likewise", "nearest_atoms": ["Hg1 | 0.00 0.00 0.00 | 0.29 -0.51 0.00 | 0.00 0.25 | 1.62 1.35", "Si1 | -2.45 0.10 -2.03 | 0.05 0.17 0.13 | 0.00 0.01 | 3.33 3.33", "Si2 | 1.14 2.17 2.03 | -0.17 0.04 -0.13 | 0.00 0.01 | 3.33 3.33", "Si3 | -1.72 -2.08 1.93 | -0.01 -0.10 -0.09 | 0.00 0.01 | 3.33 3.33", "Si4 | 2.66 0.45 -1.93 | 0.09 -0.04 0.09 | 0.00 0.01 | 3.33 3.33"]}, "curves_in_HSE06": {"columns": "x | Q in u½Å | the cell's energy in eV above its own minimum, of Hg_Si(0) | of Hg_Si(-1). Brackets mark a point that the curve leaves out, as one charge's electrons are changing their state there or before it, and a dash one that wasn't obtained.", "points": ["-0.81 | -8.51 | 2.582 | 3.718", "-0.62 | -6.44 | 1.405 | 2.689", "-0.43 | -4.46 | 0.616 | 1.959", "-0.31 | -3.23 | 0.298 | 1.625", "0.00 | 0.00 | 0.000 | 1.069", "0.20 | 2.09 | 0.069 | 0.816", "0.40 | 4.18 | 0.202 | 0.554", "0.60 | 6.27 | 0.339 | 0.288", "0.80 | 8.36 | 0.493 | 0.081", "1.00 | 10.45 | 0.716 | 0.000", "1.27 | 13.28 | 1.207 | 0.158", "1.53 | 15.97 | 1.881 | 0.592", "1.82 | 19.01 | (2.796) | (1.094)", "2.33 | 24.37 | – | (2.883)"]}, "host_crystal": {"primitive_cell_Å": ["4.9192 0.0000 0.0000", "-2.4596 4.2602 0.0000", "0.0000 0.0000 5.4160"], "supercell_matrix": [[-2, 1, 0], [-2, -3, 0], [2, 1, 2]], "nearest_image_Å": 13, "means_over_directions_in_r²SCAN": {"optical_permittivity": 2.4, "static_permittivity": 4.5, "mean_longitudinal_optical_phonon_meV": 124}, "masses_of_one_band_and_valley_in_HSE06": {"electron": {"density_of_states": 0.49, "harmonic_mean": 0.49}, "hole": {"density_of_states": 4.2, "harmonic_mean": 3.0}}}, "notes_on_the_results": {"notes_with_values_in_HSE06_unless_they_name_another_method": ["This Hg_Si(0) lies 0.73 eV above the lowest that was found at that charge, and so is metastable. The level between the two charges' lowest states is at 3.06 eV from the valence band's edge.", "At the other charge's structure Hg_Si(0) has a lower electronic state than the one whose values are given: by 0.47 eV in HSE06 (net spin 0 μB), 2.30 eV in DD-r²SCAN (net spin 2 μB), 0.62 eV in HISS (net spin 0 μB) and 0.25 eV in r²SCAN (net spin 0 μB).", "In HSE06, DD-r²SCAN, HISS and r²SCAN the level stops moving along the line before it reaches the conduction band. An excited state, which an extended curve may follow, or other motions could still take it there, so this doesn't show that electrons are captured slowly.", "In DD-r²SCAN an atom ended over 0.25 Å from its start, so the values are for another structure than HSE06's.", "In DD-r²SCAN the level stops moving along the line before it reaches the valence band. An excited state, which an extended curve may follow, or other motions could still take it there, so this doesn't show that holes are captured slowly.", "In DD-r²SCAN, HISS and r²SCAN an atom moves by over 0.6 Å, so one straight vibration describes the change only roughly.", "A level that involves a strongly relaxed state can depend on the cell. "]}, "run_times": ["HSE06 relaxation and search for lower electronic states in our DFT code (144 atoms): 19 s on one H100.", "HSE06 relaxation and search for lower electronic states in our DFT code, 3 runs (144 atoms): 18 to 41 s each on one H200.", "HSE06 in our DFT code: both charges' relaxations, the points of both curves, and the searches for lower electronic states (144 atoms): 141 s on one H200.", "HSE06 relaxation of the perfect supercell, and band edges in the primitive cell, in our DFT code (144 atoms): 15 s on one H200.", "HSE06 electron–phonon couplings with the band edges in our DFT code (144 atoms): 138 s on one H200.", "DD-r²SCAN in our DFT code: both charges' relaxations, the points of both curves, and the searches for lower electronic states (144 atoms): 316 s on one H200.", "DD-r²SCAN relaxation of the perfect supercell, and band edges in the primitive cell, in our DFT code (144 atoms): 14 s on one H200.", "HISS in our DFT code: both charges' relaxations, the points of both curves, and the searches for lower electronic states (144 atoms): 325 s on one H200.", "HISS relaxation of the perfect supercell, and band edges in the primitive cell, in our DFT code (144 atoms): 24 s on one H200.", "r²SCAN in our DFT code: both charges' relaxations, the points of both curves, and the searches for lower electronic states (144 atoms): 545 s on 32 vCPUs (AMD EPYC).", "r²SCAN relaxation of the perfect supercell, and band edges in the primitive cell, in our DFT code (144 atoms): 10 s on 32 vCPUs (AMD EPYC)."]}